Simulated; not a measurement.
{"formula": "SrMoF6", "space_group": "C2/m", "property": "band gap", "method": {"name": "HSE06, without phonons or spin–orbit coupling", "program": "dft", "known_error": "In our one test on a magnet of a 4d or 5d metal HSE06's gap was about 2 eV wider than the measured one, and in 44 magnetic insulators of 3d metals it missed by 0.7 eV on average."}, "notes": ["Those differ slightly, which adds to the error of any difference between the runs, and can by itself fail a check.", "Whether the gap is direct is judged in the zone of the magnetic cell, which is twice as large as the crystal's primitive cell and folds its bands.", "An atomic sphere holds only a third to three quarters of a 4d or 5d ion's spin.", "The remaining notes are on the crystal's structure and ground state.", "The gap in r²SCAN+U may be too narrow, but a U on Mo or W can also open a gap in a crystal that is really a metal.", "r²SCAN+U can choose the wrong magnetic order, or give one to a crystal that really has none.", "With a U, an order of the d orbitals can distort a crystal far more than it really does."], "caution": "The crystal's structure or ground state is in some doubt; see the notes after the results.", "values": {"band_gap_eV": 2.28, "gap_type": "indirect, but nearly direct", "least_direct_gap_eV": 2.3, "sizes_of_the_largest_moments_within_atomic_spheres_μB": {"Mo": 1.1}}, "structure": {"cell": {"a": 10.501, "b": 6.179, "c": 6.1, "beta": 124.78}, "sites": [["Sr", "2a", 0, 0, 0], ["Mo", "2d", 0, 0.5, 0.5], ["F", "4i", 0.2723, 0, 0.2089], ["F", "8j", 0.0324, 0.2775, 0.3111]], "relaxed_in": "r²SCAN+U (U = 2.7 eV on Mo)", "starting_structure": "a calculated one, made by putting other elements into a structure from the Materials Project or the Crystallography Open Database and relaxing it with the learned potential PET-OMat"}, "ground_state": {"method": "r²SCAN+U", "program": "dft", "energy_above_hull_meV_per_atom": 13, "band_gap_eV": 1.97, "magnetic_order": "antiferromagnetic", "kind_of_order_is_decided_in_this_method": false}, "notes_on_the_results": {"notes": ["The remaining notes are on the crystal's structure and ground state.", "The crystal's relaxation began in space group I4/m with 8 atoms in the primitive cell, and didn't keep that symmetry.", "The crystal lies 13 meV per atom above another structure of this formula, one built by analogy with a form of SrCrF₆, in space group P-1.", "The magnetic order is undecided, since the lowest states are too close to rank with confidence.", "The gap depends on the order: in r²SCAN+U and on the same k-points, another state, with a net moment of 2.0 μB per formula unit, has a gap that is 0.06 eV narrower."]}, "run_times": {"this_property": ["HSE06 single point with band energies (16 atoms, 24 k-points, bands at 5 k-points, spin-polarised): 61 s on 16 vCPUs (AMD EPYC).", "PBEsol+U single point, 2 runs (16 atoms, 8 k-points, spin-polarised): 5 s each on 4 vCPUs (AMD EPYC).", "PBEsol+U search for the lowest filling of the orbitals (16 atoms, 8 k-points, spin-polarised, light settings): 24 s on 4 vCPUs (AMD EPYC).", "HSE06 single point with band energies (16 atoms, 24 k-points, bands at 5 k-points, spin-polarised): 6.3 min on 16 vCPUs (AMD EPYC).", "Together these used 2.0 vCPU-hours."]}}